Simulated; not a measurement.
{"formula": "NbMnNiPt", "space_group": "Pmmm", "property": "relaxed structure and formation energy", "method": {"name": "r²SCAN", "program": "dft", "known_error": "On magnetic metals in our tests, it missed measured formation enthalpies by 0.08 eV per atom and volumes by 2% on average. Its competing phases and elements may have used any of our builds. Put on one zero, their energies agreed within 0.13 meV per atom in nine of ten, but about one magnetic run in fifty ended in another state."}, "notes": ["A learned potential took the relaxation's first steps, and DFT finished it. No distortion of lower symmetry was looked for, except any that an order of spins or orbitals brings, so the crystal may be unstable against one.", "The values with spin–orbit coupling rest on a further run, with no atom moved and the spins started along c. All the others leave it out.", "The hull is built from a list of measured and predicted phases of these elements, in the same method. Most of those were relaxed by a learned potential and then loosely by DFT, which in a few left the potential's cell as it was.", "In our tests the cohesive energies of 22 transition metals missed by 0.4 eV per atom on average, and a compound carries its elements' errors in proportion.", "The states at the Fermi level are averaged over about 0.1 eV.", "Our list of phases has no other structure of this formula, so none was compared.", "r²SCAN can give a metal moments that are too large, or that the real one lacks, and can choose the wrong order."], "structure": {"cell": {"a": 3.71, "b": 3.846, "c": 3.913}, "sites": [["Nb", "1a", 0, 0, 0], ["Mn", "1f", 0.5, 0.5, 0], ["Ni", "1d", 0.5, 0, 0.5], ["Pt", "1g", 0, 0.5, 0.5]], "relaxed_in": "r²SCAN", "before_relaxation": {"source": "a calculated one from the Alexandria database", "space_group": "Pmmm", "cell": {"a": 3.702, "b": 3.844, "c": 3.953}, "sites": [["Nb", "1a", 0, 0, 0], ["Mn", "1f", 0.5, 0.5, 0], ["Ni", "1d", 0.5, 0, 0.5], ["Pt", "1g", 0, 0.5, 0.5]]}}, "values": {"formation_energy_eV_per_atom": -0.411, "energy_above_hull_meV_per_atom": 95, "cohesive_energy_eV_per_atom": 5.41, "band_gap_eV": 0.0, "states_at_fermi_level_per_eV_per_atom": 0.3, "unenhanced_sommerfeld_coefficient_mJ_per_K2_per_mol_of_atoms": 0.71, "density_g_per_cm3": 11.95, "volume_Å3_per_atom": 13.96, "magnetic_order": "ferrimagnetic", "kind_of_order_is_decided_in_this_method": true, "net_moment_μB_per_formula_unit": 1.89, "formation_energy_with_spin_orbit_eV_per_atom": -0.41, "band_gap_with_spin_orbit_eV": 0.0, "states_at_fermi_level_with_spin_orbit_per_eV_per_atom": 0.31, "dimensions_of_bonding": 3, "is_polar": false, "nearest_neighbours_Å": {"Nb–Mn": 2.67, "Ni–Pt": 2.67}, "neighbours": {"Nb": "4 Mn at 2.67 Å, 4 Ni at 2.70 Å and 4 Pt at 2.74 Å [cuboctahedron]", "Mn": "4 Nb at 2.67 Å, 4 Pt at 2.70 Å and 4 Ni at 2.74 Å [cuboctahedron]", "Ni": "4 Pt at 2.67 Å, 4 Nb at 2.70 Å and 4 Mn at 2.74 Å [cuboctahedron]", "Pt": "4 Ni at 2.67 Å, 4 Mn at 2.70 Å and 4 Nb at 2.74 Å [cuboctahedron]"}, "shortest_distances_of_other_pairs_Å": {"Nb–Nb": 3.71, "Mn–Mn": 3.71, "Ni–Ni": 3.71, "Pt–Pt": 3.71}, "lowest_mixture_of_other_formulas": [{"formula": "MnPt", "space_group": "P4/mmm", "share_of_atoms": 0.375, "formation_energy_eV_per_atom": -0.76, "structure_is_from": "the Materials Project"}, {"formula": "NbNi3", "space_group": "Pmmn", "share_of_atoms": 0.25, "formation_energy_eV_per_atom": -0.281, "structure_is_from": "the Materials Project"}, {"formula": "Nb3Pt", "space_group": "Pm-3n", "share_of_atoms": 0.25, "formation_energy_eV_per_atom": -0.457, "structure_is_from": "the Materials Project"}, {"formula": "MnNi", "space_group": "Pm-3m", "share_of_atoms": 0.125, "formation_energy_eV_per_atom": -0.292, "structure_is_from": "the Materials Project"}], "energy_above_that_mixture_meV_per_atom": 95}, "notes_on_the_results": {"notes": ["The formation energy is relative to bcc Nb, antiferromagnetic δ-Mn (lower in r²SCAN than its usual form), ferromagnetic fcc Ni and fcc Pt."]}, "run_times": {"relaxation_and_ground_state": ["The learned potential PET-OMat, first guess at the structure, which DFT may not use (4 atoms): 8 s on 4 vCPUs (Intel Xeon).", "r²SCAN single point, 2 runs (4 atoms, spin-polarised): 19 s (144 k-points) and 33 s (784 k-points, light settings) on 4 vCPUs (AMD EPYC).", "r²SCAN relaxation, 4 runs (spin-polarised): from 10 s (4 atoms, 686 k-points, 6 steps) to 28 s (4 atoms, 3,744 k-points, 5 steps) on 16 vCPUs (AMD EPYC), summing to 79 s.", "r²SCAN single point, 14 runs (spin-polarised, light settings): from 10 s (4 atoms, 784 k-points) to 34 s (8 atoms, 432 k-points) on 4 vCPUs, summing to 4.9 min.", "r²SCAN single point, 3 runs (spin-polarised): from 15 s (8 atoms, 800 k-points) to 18 s (16 atoms, 216 k-points, light settings) on 16 vCPUs (AMD EPYC), summing to 48 s.", "r²SCAN single point with band energies (4 atoms, 3,744 k-points, bands at 559 k-points, spin-polarised): 17 s on 16 vCPUs (AMD EPYC).", "r²SCAN single point with density of states (4 atoms, 2,662 k-points, spin-polarised): 21 s on 16 vCPUs (AMD EPYC).", "r²SCAN+SOC single point with density of states (4 atoms, 2,662 k-points): 34 s on 16 vCPUs (AMD EPYC).", "Together these used 77 vCPU-minutes."]}}